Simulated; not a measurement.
{"formula": "CaAu2Ge2", "space_group": "I4/mmm", "property": "phonon spectrum", "method": {"name": "harmonic phonons by finite displacements in r²SCAN", "program": "The DFT code for the forces and phonopy 4.13 for the interpolation, with our own scripts for the force constants and sums", "known_error": "In our tests on crystals that r²SCAN makes metals without moments, the entropy at 298 K was typically 2% from the measured one and at worst 13% too low (13 crystals), the highest optical frequency at Γ, without any longitudinal shift, typically 4% and at worst 14% (14), and the zone's boundary wasn't tested."}, "notes": ["The force constants are from frozen waves at 10 distinct wavevectors, on a superlattice that is at least 12 Å across. The softest waves were calculated again with more k-points.", "The electrons are smeared by 0.15 eV, which weakens any anomaly that comes from the Fermi surface.", "The sums over the modes are given whether or not the crystal survives to each temperature, and leave out anharmonicity, thermal expansion and the electrons' part.", "The k-points can move a metal's low modes far: in our tests a denser mesh raised one by half in one metal, and made a large imaginary one real in another.", "An instability that the Fermi surface causes between the calculated wavevectors could be missed, as could a weak one to a uniform strain.", "The Debye temperature is that of a Debye spectrum with the same mean frequency, and can lie far from the usual one, which rests on the sound waves.", "Wavevectors q are in the reciprocal axes of the conventional cell.", "The values leave out spin–orbit coupling."], "caution": "Some of these results are doubtful; see the notes after them.", "values": {"has_imaginary_modes": false, "highest_frequency_cm-1": 252, "optical_frequencies_at_gamma_cm-1": [13, 13, 45, 113, 113, 133, 140, 160, 160, 175, 175, 251], "frequencies_at_zone_boundary_cm-1": {"q = (0, 0, 1)": [19, 19, 33, 33, 58, 71, 115, 115, 129, 151, 151, 155, 178, 178, 246], "q = (1/2, 0, 1/2)": [26, 27, 35, 43, 61, 72, 123, 124, 134, 145, 161, 164, 164, 168, 243], "q = (1/2, 1/2, 0)": [32, 33, 33, 56, 62, 84, 121, 122, 131, 157, 161, 166, 166, 169, 249]}, "dispersion_cm-1": {"(ζ, 0, 0)": {"ζ = 0": [0, 0, 0, 13, 13, 45, 113, 113, 133, 140, 160, 160, 175, 175, 252], "ζ = 1/4*": [8, 17, 24, 40, 44, 62, 121, 122, 127, 137, 156, 156, 171, 176, 249], "ζ = 1/2": [22, 29, 37, 44, 57, 74, 122, 124, 134, 144, 160, 160, 165, 175, 246], "ζ = 3/4*": [21, 35, 39, 47, 61, 67, 119, 123, 126, 150, 155, 162, 172, 174, 246], "ζ = 1": [19, 19, 33, 33, 58, 71, 115, 115, 129, 151, 151, 155, 178, 178, 246]}, "(ζ, ζ, 0)": {"ζ = 0": [0, 0, 0, 13, 13, 45, 113, 113, 133, 140, 160, 160, 175, 175, 252], "ζ = 1/8*": [6, 23, 27, 28, 41, 47, 115, 120, 131, 136, 155, 161, 172, 176, 250], "ζ = 1/4": [23, 31, 35, 48, 54, 68, 119, 125, 127, 138, 154, 163, 167, 176, 248], "ζ = 3/8*": [30, 33, 34, 57, 60, 80, 122, 123, 128, 145, 164, 165, 165, 170, 248], "ζ = 1/2": [32, 33, 33, 56, 62, 84, 121, 122, 131, 157, 161, 166, 166, 169, 249]}, "(0, 0, ζ)": {"ζ = 0": [0, 0, 0, 13, 13, 45, 113, 113, 133, 140, 160, 160, 175, 175, 252], "ζ = 1/4*": [6, 6, 16, 16, 30, 46, 114, 114, 133, 139, 157, 157, 175, 175, 252], "ζ = 1/2": [4, 4, 26, 26, 49, 53, 115, 115, 130, 143, 153, 153, 176, 176, 252], "ζ = 3/4*": [14, 14, 32, 32, 55, 66, 115, 115, 129, 151, 151, 151, 177, 177, 249], "ζ = 1": [19, 19, 33, 33, 58, 71, 115, 115, 129, 151, 151, 155, 178, 178, 246]}}, "density_of_states": {"bin_width_cm-1": 20, "percent_of_modes": [2, 19, 11, 8, 0, 3, 18, 13, 19, 0, 0, 0, 7]}, "mean_frequency_cm-1": 113, "mean_frequency_by_element_cm-1": {"Ca": 128, "Au": 61, "Ge": 156}, "debye_temperature_of_the_mean_frequency_K": 216, "widest_gap_cm-1": 65, "branch_groups": [{"branches": 6, "range_cm-1": [0, 84], "kinetic_energy_percent": {"Au": 86, "Ge": 13}}, {"branches": 8, "range_cm-1": [113, 178], "kinetic_energy_percent": {"Ge": 53, "Ca": 37, "Au": 11}}, {"branches": 1, "range_cm-1": [243, 252], "kinetic_energy_percent": {"Ge": 98}}], "zero_point_energy_meV_per_atom": 20.9, "vibrational_free_energy_meV_per_atom": {"50 K": 19, "100 K": 10, "200 K": -20, "298 K": -63, "600 K": -236, "1000 K": -526}, "vibrational_entropy_J_per_K_mol_atoms": {"50 K": 10.3, "100 K": 21.4, "200 K": 36.5, "298 K": 46.0, "600 K": 63.1, "1000 K": 75.8}, "isochoric_heat_capacity_J_per_K_mol_atoms": {"50 K": 12.4, "100 K": 19.5, "200 K": 23.3, "298 K": 24.2, "600 K": 24.7, "1000 K": 24.9}, "isochoric_specific_heat_at_298_K_J_per_g_K": 0.209, "mean_on_site_force_constant_N_per_m": {"Ca": 40, "Au": 65, "Ge": 119}, "rms_displacement_along_one_axis_at_298_K_Å": null, "rms_displacement_along_one_axis_at_0_K_Å": null, "rms_displacement_by_axis_at_298_K_Å": null}, "structure": {"cell": {"a": 4.456, "c": 10.295}, "sites": [["Ca", "2a", 0, 0, 0], ["Au", "4d", 0, 0.5, 0.25], ["Ge", "4e", 0, 0, 0.3818]], "relaxed_in": "r²SCAN", "starting_structure": "a measured one from the Crystallography Open Database"}, "ground_state": {"method": "r²SCAN", "program": "dft", "energy_above_hull_meV_per_atom": 40, "magnetic_order": "none"}, "notes_on_the_results": {"notes": ["No mode is imaginary at the wavevectors that were calculated. Between them the interpolation dips to 6i cm⁻¹ in a few modes, which is probably its own error.", "The zone's boundary is listed only where a wave doubles the cell. The softest mode there has 70% of its kinetic energy on Au and 29% on Ge, and moves the atoms mostly perpendicular to c.", "The displacements are unsettled and may be far off, and the sums at 50 to 200 K are less sure than the rest, since they rest on the longest waves, which the interpolation makes too soft.", "The dispersion's lines are in the reciprocal axes of the conventional cell, and run from Γ up to the wave that doubles the primitive cell. A point with * is interpolated, which is least sure for the lowest branches, and can make a real mode imaginary. Here the interpolation may well make the lowest modes too soft."]}, "run_times": {"this_property": ["r²SCAN single point, 2 runs (5 atoms): 21 s (1,024 k-points) and 39 s (2,304 k-points) on 4 vCPUs (Intel Xeon).", "r²SCAN single point, 39 runs: from 14 s (5 atoms, 1,024 k-points) to 4.5 min (20 atoms, 256 k-points) on 16 vCPUs, summing to 74 min.", "phonopy, phonon spectrum and thermal properties from given force constants (5 atoms): 2 s on 4 vCPUs (AMD EPYC).", "phonopy, phonon density of states from given force constants (5 atoms): 2 s on 4 vCPUs (AMD EPYC).", "phonopy, phonon dispersion from given force constants (5 atoms): 2 s on 4 vCPUs (AMD EPYC).", "Together these used 20 vCPU-hours."]}}